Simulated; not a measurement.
{"formula": "C11H7ClO3", "space_group": "P-1", "property": "Bader charges", "method": {"name": "r²SCAN+rVV10, with Bader's analysis of the density", "program": "our DFT code", "known_error": "In our tests on over 100 crystals, our DFT code's and VASP's mean charges of an element differed by 0.01 e in the median, and by about 0.3 e at most, in perchlorates, where our DFT code's match a calculation with all the electrons."}, "notes": ["Sites are numbered by element in the order of the structure's list, and are given only where an element's atoms differ by 0.05 e or more.", "A Bader charge is not an oxidation state: in a salt it's usually smaller, and in an alloy it also counts how the atoms share the space.", "Our own script averages the atoms' charges, and gives any maximum of the density on a bond between two like atoms of a non-metal or metalloid to those atoms.", "The remaining notes are on the crystal's structure and ground state.", "In a crystal of molecules, the gap in r²SCAN+rVV10 was typically 35 to 45% narrower than by G₀W₀ in our tests."], "structure": {"cell": {"a": 3.8, "b": 10.915, "c": 10.958, "alpha": 97.16, "beta": 88.58, "gamma": 100.26}, "sites": [["C", "2i", 0.0166, 0.1201, 0.2495], ["C", "2i", 0.0099, 0.7549, 0.7617], ["C", "2i", 0.1028, 0.8724, 0.2771], ["C", "2i", 0.0917, 0.1023, 0.8264], ["C", "2i", 0.1252, 0.3374, 0.3308], ["C", "2i", 0.123, 0.9816, 0.839], ["C", "2i", 0.181, 0.0932, 0.3538], ["C", "2i", 0.2299, 0.3377, 0.9161], ["C", "2i", 0.2667, 0.2043, 0.9201], ["C", "2i", 0.2842, 0.3093, 0.4353], ["C", "2i", 0.3134, 0.1868, 0.4471], ["H", "2i", -0.0493, 0.3477, 0.9117], ["H", "2i", 0.1419, 0.7343, 0.8413], ["H", "2i", 0.2647, 0.9637, 0.9179], ["H", "2i", 0.3557, 0.3705, 0.8324], ["H", "2i", 0.3586, 0.3939, 0.9973], ["H", "2i", 0.387, 0.3835, 0.5071], ["H", "2i", 0.4443, 0.1651, 0.5263], ["O", "2i", 0.1785, 0.7732, 0.296], ["O", "2i", 0.2194, 0.9737, 0.3653], ["O", "2i", 0.4502, 0.1767, 0.9995], ["Cl", "2i", 0.0942, 0.4921, 0.3185]], "relaxed_in": "r²SCAN+rVV10", "starting_structure": "a measured one from the Crystallography Open Database"}, "values": {"mean_charges_e": {"C": 0.28, "H": 0.1, "O": -1.19, "Cl": -0.23}, "charges_of_unlike_sites_e": {"C1": 0.04, "C2": 0.03, "C3": 1.52, "C4": -0.01, "C5": 0.05, "C6": -0.03, "C7": 0.48, "C8": -0.05, "C9": 1.02, "C10": 0.02, "C11": 0.03, "H1": 0.07, "H2": 0.13, "H3": 0.15, "H4": 0.09, "H5": 0.04, "H6": 0.1, "H7": 0.13, "O1": -1.22, "O2": -1.16, "O3": -1.21}, "mean_basin_volumes_Å3": {"C": 9.1, "H": 6.0, "O": 15.7, "Cl": 29.7}}, "ground_state": {"method": "r²SCAN+rVV10", "program": "our DFT code", "energy_above_hull_meV_per_atom": 261, "magnetic_order": "none"}, "notes_on_the_results": {"notes": ["The remaining notes are on the crystal's structure and ground state.", "Its volume ends 7% smaller than in the measured structure from which it began. The calculation leaves out thermal and zero-point expansion."]}, "run_times": {"this_property": ["Our DFT code, r²SCAN+rVV10 single point with Bader charges (44 atoms, 90 k-points): 30 s on 16 vCPUs (AMD EPYC)."]}}